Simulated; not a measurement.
{"formula": "Y2Ag2Zn15", "space_group": "R-3m", "property": "Bader charges", "method": {"name": "r²SCAN, with Bader's analysis of the density", "program": "our DFT code", "known_error": "In our tests on over 100 crystals, our DFT code's and VASP's mean charges of an element differed by 0.01 e in the median, and by about 0.3 e at most, in perchlorates, where our DFT code's match a calculation with all the electrons."}, "notes": ["Sites are numbered by element in the order of the structure's list, and are given only where an element's atoms differ by 0.05 e or more.", "A Bader charge is not an oxidation state: in a salt it's usually smaller, and in an alloy it also counts how the atoms share the space.", "Our own script averages the atoms' charges, and gives any maximum of the density on a bond between two like atoms of a non-metal or metalloid to those atoms.", "Electrons between the atoms, as in an electride, count as an atom's unless the density has a maximum there."], "structure": {"cell": {"a": 8.941, "c": 13.021}, "sites": [["Y", "6c", 0, 0, 0.3419], ["Ag", "6c", 0, 0, 0.1067], ["Zn", "9d", 0.5, 0, 0.5], ["Zn", "18f", 0.2968, 0, 0], ["Zn", "18h", 0.1619, 0.8381, 0.4872]], "relaxed_in": "r²SCAN", "starting_structure": "a calculated one from the Alexandria database"}, "values": {"mean_charges_e": {"Y": 1.65, "Ag": -0.41, "Zn": -0.16}, "charges_of_unlike_sites_e": {"Zn1": -0.06, "Zn2": -0.17, "Zn3": -0.21}, "mean_basin_volumes_Å3": {"Y": 16.4, "Ag": 18.6, "Zn": 15.4}}, "ground_state": {"method": "r²SCAN", "program": "our DFT code", "energy_above_hull_meV_per_atom": 0, "magnetic_order": "none"}, "run_times": {"this_property": ["Our DFT code, r²SCAN single point with Bader charges (19 atoms, 400 k-points): 14 s on 16 vCPUs (AMD EPYC)."]}}